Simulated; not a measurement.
{"formula": "Rb2Eu(CO3)2", "space_group": "R-3m", "property": "electric field gradients and quadrupole couplings", "method": {"name": "r²SCAN", "program": "dft", "known_error": "In our tests on 74 crystals, none a known magnet or with a U, 83 quadrupole couplings lay typically 10% from the measured ones, but small ones can be far off, and in four salts with nearly degenerate d orbitals Fe's Mössbauer splittings were mostly 1.6 to 3 times too large."}, "notes": ["The gradients are for atoms at rest. Vzz is the tensor's principal value of largest size. A coupling is the size of eQVzz/h, for the isotope's tabulated quadrupole moment Q (Stone, IAEA, INDC(NDS)-0833, 2021).", "Spin–orbit coupling is left out, which can move the gradients at and beside Eu. In our tests it moved some heavy elements' by next to nothing, and Bi's in Bi₂Se₃ by over half.", "We haven't compared a gradient at Eu with measurement, so the known error doesn't cover it.", "The gradients are those of the magnetic state, whose order, uneven filling of the orbitals or slight distortion can give a site a gradient or an asymmetry that the structure's symmetry forbids. Where it makes a site's atoms differ, the largest is given. An NQR line leaves out the hyperfine field of that order, which would split it.", "The remaining notes are on the crystal's structure and ground state.", "r²SCAN can make the volume of a compound of divalent Eu 5% too small.", "r²SCAN puts europium's filled 4f states too high, so the real gap may be much wider than r²SCAN's.", "r²SCAN can choose the wrong magnetic order, or give one to a crystal that really has none."], "caution": "Some of these results are doubtful; see the notes after them.", "structure": {"cell": {"a": 5.604, "c": 19.13}, "sites": [["Rb", "6c", 0, 0, 0.2081], ["Eu", "3a", 0, 0, 0], ["C", "6c", 0, 0, 0.4126], ["O", "18h", 0.133, 0.867, 0.5872]], "relaxed_in": "r²SCAN", "starting_structure": "a calculated one, made by putting other elements into a structure from the Materials Project or the Crystallography Open Database and relaxing it with the learned potential PET-OMat"}, "values": {"sites": {"Rb": {"Vzz_1e21_V_per_m2": 5.31, "asymmetry": 0.0, "Vzz_axis": "along c", "isotope": "87Rb", "quadrupole_coupling_size_MHz": 17.1, "highest_NQR_line_MHz": 8.57}, "Eu": {"Vzz_1e21_V_per_m2": 0.48, "asymmetry": 0.0, "isotope": "151Eu", "quadrupole_coupling_size_MHz": 10.5, "highest_NQR_line_MHz": 3.16}, "C": {"Vzz_1e21_V_per_m2": 2.94, "asymmetry": 0.0}, "O": {"Vzz_1e21_V_per_m2": 12.2, "asymmetry": 0.98, "isotope": "17O", "quadrupole_coupling_size_MHz": 7.58, "highest_NQR_line_MHz": 2.01}}}, "ground_state": {"method": "r²SCAN", "program": "dft", "energy_above_hull_meV_per_atom": 4, "magnetic_order": "ferromagnetic", "kind_of_order_is_decided_in_this_method": false}, "notes_on_the_results": {"notes": ["Where the asymmetry is near 1, Vzz's sign and axis say little.", "The remaining notes are on the crystal's structure and ground state.", "The magnetic order is undecided, since the lowest states are too close to rank with confidence.", "The gap depends on the order: in r²SCAN and on the same k-points, another state, with opposed spins and no net moment, has a gap that is 0.07 eV wider."]}, "run_times": {"this_property": ["r²SCAN single point with electric field gradients (11 atoms, 242 k-points, spin-polarised): 61 s on 4 vCPUs (Intel Xeon)."]}}